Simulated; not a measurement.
{"formula": "YInSn", "space_group": "Cmcm", "property": "orbital make-up of the electronic states", "method": {"name": "r²SCAN, with Löwdin's projections of the states", "program": "our DFT code", "known_error": "In our tests on 61 crystals, our DFT code and VASP agreed within 0.05 eV on a centre and 1 point on a share nine times in ten, but another choice of orbitals often changes a share by 10 to 60% of itself, and typically moves a centre by 0.1 eV, or by 0.3 for an early metal's d and 0.7 for a metal's p."}, "notes": ["Our DFT code projects the states on free atoms' orbitals, made orthogonal by Löwdin's method, and our own script averages over energy, so counts and shares are approximate.", "A shell's centre is the mean energy of the middle 80% of its filled states, over all its element's atoms, and its marks are the means around their 10% and 90% points. Its count includes its share of the bonds, so a formally empty shell has one too.", "Energies are from the Fermi level, and states are counted down to −17 eV. A shell may have gaps between its marks, so its centre is a mean and needn't be a level. Weight in a distant band can pull a mark far out, and the centre too.", "Densities of states are of both spins, and are converged to about 5%, except beside narrow peaks and in dips. Those at the Fermi level are averaged over about 0.1 eV, so beside a steep edge they take in its tail.", "The rest of the states lies in shells that aren't named, such as most elements' outer s, or in no orbital, as between the atoms. Most metals' empty p shells aren't projected on, so their neighbours' counts and shares take in part of that weight.", "The d shell of Y is wide enough to take in part of the neighbours' states, so its weight in the filled states and at the Fermi level can be too high.", "These states are calculated without spin–orbit coupling, which would split In 5p and Sn 5p."], "values": {"filled_shells": {"Y 4d": {"electrons_per_atom": 2.2, "centre_eV": -2.01, "lower_mark_eV": -6.4, "upper_mark_eV": -0.3}, "In 5s": {"electrons_per_atom": 1.2, "centre_eV": -5.16, "lower_mark_eV": -7.9, "upper_mark_eV": -1.9}, "In 5p": {"electrons_per_atom": 2.0, "centre_eV": -2.7, "lower_mark_eV": -7.2, "upper_mark_eV": -0.4}, "Sn 5s": {"electrons_per_atom": 1.4, "centre_eV": -7.24, "lower_mark_eV": -9.2, "upper_mark_eV": -3.4}, "Sn 5p": {"electrons_per_atom": 2.7, "centre_eV": -2.38, "lower_mark_eV": -5.8, "upper_mark_eV": -0.8}}, "states_at_the_fermi_level_per_eV_per_atom": 0.53, "mean_states_per_eV_per_atom_in_ranges_from_the_fermi_level": {"−1.5 to 0 eV": 0.6, "−0.3 to 0 eV": 0.54, "0 to 0.3 eV": 0.45, "0 to 1.5 eV": 0.44}, "shares_at_the_fermi_level_percent": {"Y 4d": 51, "In 5p": 26, "Sn 5p": 15, "In 5s": 3, "Sn 5s": 2, "the rest": 4}, "states_at_the_fermi_level_per_eV_per_atom_of_its_element": {"Y 4d": 0.82, "In 5s": 0.05, "In 5p": 0.41, "Sn 5s": 0.034, "Sn 5p": 0.23}}, "structure": {"cell": {"a": 4.482, "b": 16.129, "c": 4.327}, "sites": [["Y", "4c", 0, 0.0918, 0.25], ["In", "4c", 0, 0.7436, 0.25], ["Sn", "4c", 0, 0.4307, 0.25]], "relaxed_in": "r²SCAN", "starting_structure": "a calculated one from the Alexandria database"}, "ground_state": {"method": "r²SCAN", "program": "our DFT code", "energy_above_hull_meV_per_atom": 44, "magnetic_order": "none"}, "notes_on_the_results": {"notes": ["Within 1.5 eV of the Fermi level the density of states, per eV and atom and averaged over about 0.1 eV, is highest (0.76) at the lower end of that range. Within 1.5 eV of the Fermi level it is lowest (0.33) at +1.40 eV."]}, "run_times": {"this_property": ["Our DFT code, r²SCAN single point with density of states (6 atoms, 8×8×8 k-mesh, 15×15×15 k-mesh for the density of states): 23 s on 16 vCPUs (AMD EPYC)."]}}